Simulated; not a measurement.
{"formula": "KTlMgBr4", "space_group": "P2_1/m", "property": "Bader charges", "method": {"name": "r²SCAN+rVV10, with Bader's analysis of the density", "program": "our DFT code", "known_error": "In our tests on over 100 crystals, our DFT code's and VASP's mean charges of an element differed by 0.01 e in the median, and by about 0.3 e at most, in perchlorates, where our DFT code's match a calculation with all the electrons."}, "notes": ["A Bader charge is not an oxidation state: in a salt it's usually smaller, and in an alloy it also counts how the atoms share the space.", "Our own script averages the atoms' charges, and gives any maximum of the density on a bond between two like atoms of a non-metal or metalloid to those atoms.", "The values leave out spin–orbit coupling.", "The remaining notes are on the crystal's structure and ground state.", "Without spin–orbit coupling, the gap in r²SCAN+rVV10 of a halide of Tl or Pb is typically about 10% too narrow.", "With spin–orbit coupling a gap in r²SCAN+rVV10 is usually too narrow, so it needn't be nearer the real one than the gap without."], "structure": {"cell": {"a": 7.471, "b": 7.366, "c": 8.917, "beta": 108.15}, "sites": [["K", "2e", 0.2253, 0.25, 0.0583], ["Tl", "2e", 0.2591, 0.25, 0.5641], ["Mg", "2e", 0.775, 0.25, 0.2008], ["Br", "2e", 0.584, 0.25, 0.3825], ["Br", "2e", 0.5861, 0.25, 0.9172], ["Br", "4f", -0.0029, 0.0066, 0.7434]], "relaxed_in": "r²SCAN+rVV10", "starting_structure": "a calculated one from the Alexandria database"}, "values": {"mean_charges_e": {"K": 0.85, "Tl": 0.72, "Mg": 1.68, "Br": -0.81}, "mean_basin_volumes_Å3": {"K": 22.0, "Tl": 32.6, "Mg": 6.3, "Br": 43.0}}, "ground_state": {"method": "r²SCAN+rVV10", "program": "our DFT code", "energy_above_hull_meV_per_atom": 50, "magnetic_order": "none"}, "run_times": {"this_property": ["Our DFT code, r²SCAN+rVV10 single point with Bader charges (14 atoms, 90 k-points): 22 s on 16 vCPUs (Intel Xeon)."]}}